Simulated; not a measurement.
{"formula": "MnTi2O5", "space_group": "C2/c", "property": "refractive index and optical absorption", "method": {"name": "r²SCAN+U by independent particles, moved to HSE06's gap, without excitons, local fields, phonons or spin–orbit coupling", "program": "dft", "known_error": "We have no test on magnets, and in our tests on 54 other crystals with direct gaps over 1.2 eV, it missed the refractive index measured below the gap by 3% on average."}, "notes": ["In a magnet one shift for all transitions is crude, and those within an ion's own shell, which colour many such crystals, are missing.", "The onsets share the error of HSE06's gap. In our tests on 44 magnetic insulators of 3d metals, HSE06 missed the measured gap, mostly an edge of absorption, by 0.7 eV on average, and was usually too wide.", "Coordinates of k are in the reciprocal axes of the conventional cell.", "The remaining notes are on the crystal's structure and ground state.", "In our tests on oxides of divalent Mn or Ni, the gap in r²SCAN with a U was mostly too narrow, by up to 1.8 eV.", "r²SCAN+U can choose the wrong magnetic order, or give one to a crystal that really has none."], "caution": "The crystal's structure or ground state is in some doubt; see the notes after the results.", "structure": {"cell": {"a": 10.017, "b": 5.297, "c": 7.09, "beta": 110.13}, "sites": [["Mn", "4a", 0, 0, 0], ["Ti", "8f", 0.1337, 0.4863, 0.2178], ["O", "4e", 0, 0.2264, 0.25], ["O", "8f", 0.0866, 0.362, 0.9434], ["O", "8f", 0.1984, 0.1801, 0.6704]], "relaxed_in": "r²SCAN+U (U = 1.7 eV on Mn and 1.4 eV on Ti)", "starting_structure": "a calculated one from the Open Quantum Materials Database"}, "values": {"refractive_index_at_long_wavelengths": 2.32, "electronic_permittivity": 5.36, "refractive_index_at_589_nm": 2.47, "refractive_index_at_589_nm_by_polarisation": {"nearly perpendicular to the ab plane": 2.41, "along b": 2.46, "at 3° from a": 2.54}, "birefringence_at_long_wavelengths": 0.097, "birefringence_at_589_nm": 0.131, "abbe_number": null, "onset_of_direct_absorption_at_1_per_μm_eV": 2.76, "onset_above_band_gap_eV": 0.29, "onset_of_direct_absorption_at_10_per_μm_eV": 3.1, "direct_absorption_at_589_nm_per_μm": 0, "efficiency_of_an_ideal_solar_cell_0.5_μm_thick_by_direct_absorption_percent": 7.1}, "ground_state": {"method": "r²SCAN+U", "program": "dft", "energy_above_hull_meV_per_atom": 35, "magnetic_order": "antiferromagnetic"}, "notes_on_the_results": {"notes": ["Every transition is moved up by 0.88 eV, which makes the least direct gap 2.66 eV, as in HSE06. The band gap in HSE06 is 2.46 eV, and without phonons nothing is absorbed between the two.", "The transition across r²SCAN+U's least direct gap, at the zone-boundary point k = (0.5, 0.5, −0.5), is forbidden or nearly so: its Kane energy 2|p|²/m is under 0.01 eV. No transition at that point up to 3.0 eV higher has a mean Kane energy of 1 eV.", "The polarisations' onsets lie close together: their spread, from where one reaches 1 per μm to where all do, is 0.01 eV.", "Up to 10 eV, the mean ε₂, smoothed by 0.1 eV, has peaks of 3.4 at 3.3 eV, 6.1 at 6.0 eV and 6.5 at 8.4 eV.", "The mean index rises by 0.1746 from 656 to 486 nm, for an Abbe number of 8.4, which doesn't count, since the crystal absorbs at or near those wavelengths.", "Sunlight (AM1.5G) offers 6.7 mA/cm² above the band gap of 2.46 eV, of which a film 500 nm thick on a mirror, with no reflection at its front, absorbs 3.6 by direct transitions. With only the radiative loss of a perfect absorber with that gap, a film's efficiency would be 7.1%.", "The remaining notes are on the crystal's structure and ground state.", "Another structure of this formula, one built by analogy in space group Cmcm, lies 19 meV per atom below the crystal."]}, "run_times": {"this_property": ["HSE06 single point with band energies (16 atoms, 45 k-points, bands at 6 k-points, spin-polarised): 42 s on 16 vCPUs (AMD EPYC).", "r²SCAN+U single point with independent-particle optics, 2 runs (16 atoms, 245 k-points, spin-polarised): 56 s (1 k-point for the optics, 52 empty bands) and 13 min (72 empty bands, k·p interpolation between the k-points) on 16 vCPUs (AMD EPYC).", "Together these used 3.9 vCPU-hours."]}}